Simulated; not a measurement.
{"formula": "CuCdF4", "space_group": "I4/mcm", "property": "Bader charges", "method": {"name": "r²SCAN+U (U = 3 eV on Cu), with Bader's analysis of the density", "program": "our DFT code", "known_error": "In our tests on over 100 crystals, our DFT code's and VASP's mean charges of an element differed by 0.01 e in the median, and by about 0.3 e at most, in perchlorates, where our DFT code's match a calculation with all the electrons."}, "notes": ["A Bader charge is not an oxidation state: in a salt it's usually smaller, and in an alloy it also counts how the atoms share the space.", "Our own script averages the atoms' charges, and gives any maximum of the density on a bond between two like atoms of a non-metal or metalloid to those atoms.", "The remaining notes are on the crystal's structure and ground state.", "In our tests on five chlorides and bromides, the gap in r²SCAN with a U was up to 1.5 eV too narrow. We have tested no fluoride, whose gap may be several eV too narrow.", "r²SCAN+U can choose the wrong magnetic order, or give one to a crystal that really has none."], "values": {"mean_charges_e": {"Cu": 1.42, "Cd": 1.55, "F": -0.74}, "mean_basin_volumes_Å3": {"Cu": 9.9, "Cd": 13.2, "F": 12.5}}, "structure": {"cell": {"a": 5.326, "c": 10.295}, "sites": [["Cu", "4d", 0, 0.5, 0], ["Cd", "4a", 0, 0, 0.25], ["F", "16l", 0.1828, 0.6828, 0.1274]], "relaxed_in": "r²SCAN+U (U = 3 eV on Cu)", "starting_structure": "a measured one from the Crystallography Open Database"}, "ground_state": {"method": "r²SCAN+U", "program": "our DFT code", "energy_above_hull_meV_per_atom": 0, "magnetic_order": "antiferromagnetic"}, "run_times": {"this_property": ["Our DFT code, r²SCAN+U single point with Bader charges (24 atoms, 128 k-points, spin-polarised): 17 s on 16 vCPUs (AMD EPYC)."]}}